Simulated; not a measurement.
{"material": "amorphous Tm₂O₃ on GaN", "family": "amorphous insulators on GaN and silicon carbide", "design": {"channel": "GaN", "host": "Tm", "guest": null, "share": 0.5, "nitrogen": 0}, "what": "one periodic stack of amorphous Tm₂O₃ and GaN(0001), with two interfaces", "formula": "Ga120Tm42H18N120O72", "method": "Quenched from the melt with the learned potential PET-MAD, and partly relaxed in r²SCAN (our DFT code) with the channel's inner planes held. The barriers use this stack's line-up, HSE06 edges for the channel, and dielectric-dependent PBE0 edges for the vibrating glass. The channel is two mirrored halves, whose backs are capped with hydrogen and face each other across a gap.", "check_against_measurements": {"summary": "Barriers for holes were compared with 18 photoemission values from three groups, mostly of simple oxides on GaN. A change of insulator within one group's values was 0.63 eV off, against 1.03 eV for predicting no change, but among the metal oxides alone it was hardly better than predicting no change. Barriers for electrons failed the same check (1.6 eV off, no better than no change), and oxynitrides, the interface's own dipole and the other properties are unchecked.", "properties": {"barrier for holes": {"bar": "missed, with an error in a change of 0.63 eV, where 0.5 was allowed and predicting no change gives 1.03", "least_change_taken_as_resolved": "0.65 eV"}}, "failed": {"barrier for electrons": "an error in a change of 1.63 eV, against a bar of 0.50 and 1.60 for predicting no change"}}, "known_limit": "Against 12 measured cases on GaN and SiC, ten of this method's conduction edges were within about 0.8 eV, as often high as low. MgO's was about 3 eV too low, and that of an oxide of Al and Ti 1.5 eV too high. So a change in the barrier for electrons between insulators was no better than predicting none. Where our DFT code holds a lanthanide's 4f shell in the core, it uses pslibrary's PAW files with an added f projector. That projector was set by agreement with VASP, so a repeat in VASP isn't wholly independent.", "caveats": ["The learned potential treated Tm as Lu. DFT has Tm with its 4f shell in the core, so the edges leave out any 4f levels.", "By our own rule, a cell is partly crystallised if its cations' strongest Bragg peak is over half a perfect crystal's. Glassy ones have 0.15 to 0.4 of it, and some lie between.", "The hybrid's gaps of these glasses can miss those of real films by about 2 eV either way. Silica's is 9.9 eV against a measured 8.9 (Afanas'ev and Stesmans, 2000), and MgO's barriers on GaN are 2.3 eV for holes and 0.1 for electrons, against a measured 1.2 and 2.8 (Supardan and colleagues, 2019)."], "quench_ps": 13.8, "partly_crystallised": false, "strongest_bragg_peak_of_the_cations": 0.238, "barriers_ev": {"electrons": 1.459, "holes": 1.047}, "r2scan_gap_at_one_k_point_ev": 2.332, "largest_force_left_ev_angstrom": 0.062, "structure_from_learned_potential": {"lattice_angstrom": [[9.567, 5.524, 0.0], [-9.567, 5.524, 0.0], [0.0, 0.0, 45.377]], "sites_fractional": [["Ga", 0.9969, 0.5071, 0.6157], ["Ga", 0.1625, 0.8371, 0.619], ["Ga", 0.9974, 0.0021, 0.6173], ["Ga", 0.1671, 0.3357, 0.615], ["Ga", 0.3299, 0.6684, 0.6185], ["Ga", 0.33, 0.1686, 0.6194], ["Ga", 0.496, 0.5029, 0.6185], ["Ga", 0.6633, 0.8382, 0.6189], ["Ga", 0.4892, 0.9971, 0.617], ["Ga", 0.6641, 0.3394, 0.6183], ["Ga", 0.8288, 0.67, 0.6204], ["Ga", 0.8285, 0.1723, 0.6171], ["N", 0.1662, 0.673, 0.6039], ["N", 0.3265, 0.0018, 0.6038], ["N", 0.1651, 0.1667, 0.6032], ["N", 0.3326, 0.5043, 0.6033], ["N", 0.4961, 0.8336, 0.6039], ["N", 0.496, 0.3362, 0.6046], ["N", 0.6629, 0.6704, 0.6051], ["N", 0.8302, 0.0054, 0.6045], ["N", 0.6605, 0.1683, 0.6049], ["N", 0.8281, 0.5052, 0.6035], ["N", 0.9955, 0.8339, 0.6046], ["N", 0.9965, 0.3365, 0.6041], ["Ga", 0.1676, 0.6683, 0.5609], ["Ga", 0.3319, 0.0001, 0.561], ["Ga", 0.1671, 0.1659, 0.5606], ["Ga", 0.3343, 0.5013, 0.5606], ["Ga", 0.4997, 0.8329, 0.561], ["Ga", 0.4992, 0.3335, 0.5614], ["Ga", 0.6665, 0.667, 0.5617], ["Ga", 0.8328, 0.0002, 0.561], ["Ga", 0.6656, 0.1669, 0.5611], ["Ga", 0.8321, 0.5012, 0.5609], ["Ga", 0.9993, 0.8325, 0.5614], ["Ga", 0.9994, 0.3336, 0.5605], ["N", 0.0, 0.5, 0.547], ["N", 0.1667, 0.8333, 0.547], ["N", 0.0, 0.0, 0.547], ["N", 0.1667, 0.3333, 0.547], ["N", 0.3333, 0.6667, 0.547], ["N", 0.3333, 0.1667, 0.547], ["N", 0.5, 0.5, 0.547], ["N", 0.6667, 0.8333, 0.547], ["N", 0.5, 0.0, 0.547], ["N", 0.6667, 0.3333, 0.547], ["N", 0.8333, 0.6667, 0.547], ["N", 0.8333, 0.1667, 0.547], ["Ga", 0.0, 0.5, 0.5039], ["Ga", 0.1667, 0.8333, 0.5039], ["Ga", 0.0, 0.0, 0.5039], ["Ga", 0.1667, 0.3333, 0.5039], ["Ga", 0.3333, 0.6667, 0.5039], ["Ga", 0.3333, 0.1667, 0.5039], ["Ga", 0.5, 0.5, 0.5039], ["Ga", 0.6667, 0.8333, 0.5039], ["Ga", 0.5, 0.0, 0.5039], ["Ga", 0.6667, 0.3333, 0.5039], ["Ga", 0.8333, 0.6667, 0.5039], ["Ga", 0.8333, 0.1667, 0.5039], ["N", 0.1667, 0.6667, 0.4897], ["N", 0.3333, 1.0, 0.4897], ["N", 0.1667, 0.1667, 0.4897], ["N", 0.3333, 0.5, 0.4897], ["N", 0.5, 0.8333, 0.4897], ["N", 0.5, 0.3333, 0.4897], ["N", 0.6667, 0.6667, 0.4897], ["N", 0.8333, 1.0, 0.4897], ["N", 0.6667, 0.1667, 0.4897], ["N", 0.8333, 0.5, 0.4897], ["N", 0.0, 0.8333, 0.4897], ["N", 1.0, 0.3333, 0.4897], ["Ga", 0.1667, 0.6667, 0.4466], ["Ga", 0.3333, 1.0, 0.4466], ["Ga", 0.1667, 0.1667, 0.4466], ["Ga", 0.3333, 0.5, 0.4466], ["Ga", 0.5, 0.8333, 0.4466], ["Ga", 0.5, 0.3333, 0.4466], ["Ga", 0.6667, 0.6667, 0.4466], ["Ga", 0.8333, 1.0, 0.4466], ["Ga", 0.6667, 0.1667, 0.4466], ["Ga", 0.8333, 0.5, 0.4466], ["Ga", 0.0, 0.8333, 0.4466], ["Ga", 1.0, 0.3333, 0.4466], ["N", 0.0, 0.5, 0.4325], ["N", 0.1667, 0.8333, 0.4325], ["N", 0.0, 0.0, 0.4325], ["N", 0.1667, 0.3333, 0.4325], ["N", 0.3333, 0.6667, 0.4325], ["N", 0.3333, 0.1667, 0.4325], ["N", 0.5, 0.5, 0.4325], ["N", 0.6667, 0.8333, 0.4325], ["N", 0.5, 0.0, 0.4325], ["N", 0.6667, 0.3333, 0.4325], ["N", 0.8333, 0.6667, 0.4325], ["N", 0.8333, 0.1667, 0.4325], ["Ga", 0.0, 0.5, 0.3894], ["Ga", 0.1667, 0.8333, 0.3894], ["Ga", 0.0, 0.0, 0.3894], ["Ga", 0.1667, 0.3333, 0.3894], ["Ga", 0.3333, 0.6667, 0.3894], ["Ga", 0.3333, 0.1667, 0.3894], ["Ga", 0.5, 0.5, 0.3894], ["Ga", 0.6667, 0.8333, 0.3894], ["Ga", 0.5, 0.0, 0.3894], ["Ga", 0.6667, 0.3333, 0.3894], ["Ga", 0.8333, 0.6667, 0.3894], ["Ga", 0.8333, 0.1667, 0.3894], ["N", 0.1667, 0.6667, 0.3753], ["N", 0.3333, 1.0, 0.3753], ["N", 0.1667, 0.1667, 0.3753], ["N", 0.3333, 0.5, 0.3753], ["N", 0.5, 0.8333, 0.3753], ["N", 0.5, 0.3333, 0.3753], ["N", 0.6667, 0.6667, 0.3753], ["N", 0.8333, 1.0, 0.3753], ["N", 0.6667, 0.1667, 0.3753], ["N", 0.8333, 0.5, 0.3753], ["N", 0.0, 0.8333, 0.3753], ["N", 1.0, 0.3333, 0.3753], ["H", 0.3333, 1.0, 0.3528], ["H", 0.1667, 0.1667, 0.3528], ["H", 0.3333, 0.5, 0.3528], ["H", 0.5, 0.8333, 0.3528], ["H", 0.6667, 0.6667, 0.3528], ["H", 0.6667, 0.1667, 0.3528], ["H", 0.8333, 0.5, 0.3528], ["H", 0.0, 0.8333, 0.3528], ["H", 1.0, 0.3333, 0.3528], ["Ga", 0.002, 0.4976, 0.9979], ["Ga", 0.1694, 0.8331, 0.0005], ["Ga", 0.0037, 0.0033, 0.9997], ["Ga", 0.1683, 0.3341, 0.9998], ["Ga", 0.3338, 0.6667, 0.999], ["Ga", 0.3357, 0.1656, 0.0], ["Ga", 0.5019, 0.5007, 0.0], ["Ga", 0.6697, 0.8292, 0.0016], ["Ga", 0.5018, 0.9971, 0.0012], ["Ga", 0.6684, 0.333, 0.0079], ["Ga", 0.8363, 0.6682, 0.0004], ["Ga", 0.8369, 0.1658, 0.0], ["N", 0.1653, 0.6643, 0.0138], ["N", 0.3361, 0.9996, 0.0145], ["N", 0.1714, 0.1699, 0.0142], ["N", 0.3344, 0.4997, 0.0138], ["N", 0.5015, 0.8308, 0.0144], ["N", 0.5013, 0.3333, 0.0145], ["N", 0.6686, 0.6631, 0.0152], ["N", 0.8357, 0.0, 0.0145], ["N", 0.6695, 0.1659, 0.0146], ["N", 0.837, 0.4999, 0.0138], ["N", 0.0032, 0.8351, 0.0142], ["N", 0.0013, 0.3328, 0.0138], ["Ga", 0.1667, 0.6663, 0.0568], ["Ga", 0.3332, 0.9998, 0.0574], ["Ga", 0.167, 0.1672, 0.0571], ["Ga", 0.3331, 0.5001, 0.0569], ["Ga", 0.4997, 0.8321, 0.0573], ["Ga", 0.4982, 0.3335, 0.0581], ["Ga", 0.6669, 0.6661, 0.0577], ["Ga", 0.8341, 1.0, 0.0573], ["Ga", 0.6672, 0.1648, 0.0583], ["Ga", 0.8363, 0.5023, 0.0578], ["Ga", 0.0009, 0.8342, 0.0571], ["Ga", 0.0006, 0.3337, 0.0569], ["N", 0.0, 0.5, 0.0713], ["N", 0.1667, 0.8333, 0.0713], ["N", 0.0, 0.0, 0.0713], ["N", 0.1667, 0.3333, 0.0713], ["N", 0.3333, 0.6667, 0.0713], ["N", 0.3333, 0.1667, 0.0713], ["N", 0.5, 0.5, 0.0713], ["N", 0.6667, 0.8333, 0.0713], ["N", 0.5, 0.0, 0.0713], ["N", 0.6667, 0.3333, 0.0713], ["N", 0.8333, 0.6667, 0.0713], ["N", 0.8333, 0.1667, 0.0713], ["Ga", 0.0, 0.5, 0.1145], ["Ga", 0.1667, 0.8333, 0.1145], ["Ga", 0.0, 0.0, 0.1145], ["Ga", 0.1667, 0.3333, 0.1145], ["Ga", 0.3333, 0.6667, 0.1145], ["Ga", 0.3333, 0.1667, 0.1145], ["Ga", 0.5, 0.5, 0.1145], ["Ga", 0.6667, 0.8333, 0.1145], ["Ga", 0.5, 0.0, 0.1145], ["Ga", 0.6667, 0.3333, 0.1145], ["Ga", 0.8333, 0.6667, 0.1145], ["Ga", 0.8333, 0.1667, 0.1145], ["N", 0.1667, 0.6667, 0.1286], ["N", 0.3333, 1.0, 0.1286], ["N", 0.1667, 0.1667, 0.1286], ["N", 0.3333, 0.5, 0.1286], ["N", 0.5, 0.8333, 0.1286], ["N", 0.5, 0.3333, 0.1286], ["N", 0.6667, 0.6667, 0.1286], ["N", 0.8333, 1.0, 0.1286], ["N", 0.6667, 0.1667, 0.1286], ["N", 0.8333, 0.5, 0.1286], ["N", 0.0, 0.8333, 0.1286], ["N", 1.0, 0.3333, 0.1286], ["Ga", 0.1667, 0.6667, 0.1717], ["Ga", 0.3333, 1.0, 0.1717], ["Ga", 0.1667, 0.1667, 0.1717], ["Ga", 0.3333, 0.5, 0.1717], ["Ga", 0.5, 0.8333, 0.1717], ["Ga", 0.5, 0.3333, 0.1717], ["Ga", 0.6667, 0.6667, 0.1717], ["Ga", 0.8333, 1.0, 0.1717], ["Ga", 0.6667, 0.1667, 0.1717], ["Ga", 0.8333, 0.5, 0.1717], ["Ga", 0.0, 0.8333, 0.1717], ["Ga", 1.0, 0.3333, 0.1717], ["N", 0.0, 0.5, 0.1858], ["N", 0.1667, 0.8333, 0.1858], ["N", 0.0, 0.0, 0.1858], ["N", 0.1667, 0.3333, 0.1858], ["N", 0.3333, 0.6667, 0.1858], ["N", 0.3333, 0.1667, 0.1858], ["N", 0.5, 0.5, 0.1858], ["N", 0.6667, 0.8333, 0.1858], ["N", 0.5, 0.0, 0.1858], ["N", 0.6667, 0.3333, 0.1858], ["N", 0.8333, 0.6667, 0.1858], ["N", 0.8333, 0.1667, 0.1858], ["Ga", 0.0, 0.5, 0.2289], ["Ga", 0.1667, 0.8333, 0.2289], ["Ga", 0.0, 0.0, 0.2289], ["Ga", 0.1667, 0.3333, 0.2289], ["Ga", 0.3333, 0.6667, 0.2289], ["Ga", 0.3333, 0.1667, 0.2289], ["Ga", 0.5, 0.5, 0.2289], ["Ga", 0.6667, 0.8333, 0.2289], ["Ga", 0.5, 0.0, 0.2289], ["Ga", 0.6667, 0.3333, 0.2289], ["Ga", 0.8333, 0.6667, 0.2289], ["Ga", 0.8333, 0.1667, 0.2289], ["N", 0.1667, 0.6667, 0.2431], ["N", 0.3333, 1.0, 0.2431], ["N", 0.1667, 0.1667, 0.2431], ["N", 0.3333, 0.5, 0.2431], ["N", 0.5, 0.8333, 0.2431], ["N", 0.5, 0.3333, 0.2431], ["N", 0.6667, 0.6667, 0.2431], ["N", 0.8333, 1.0, 0.2431], ["N", 0.6667, 0.1667, 0.2431], ["N", 0.8333, 0.5, 0.2431], ["N", 0.0, 0.8333, 0.2431], ["N", 1.0, 0.3333, 0.2431], ["H", 0.3333, 1.0, 0.2655], ["H", 0.1667, 0.1667, 0.2655], ["H", 0.3333, 0.5, 0.2655], ["H", 0.5, 0.8333, 0.2655], ["H", 0.6667, 0.6667, 0.2655], ["H", 0.6667, 0.1667, 0.2655], ["H", 0.8333, 0.5, 0.2655], ["H", 0.0, 0.8333, 0.2655], ["H", 1.0, 0.3333, 0.2655], ["Tm", 0.6758, 0.6587, 0.9342], ["Tm", 0.2716, 0.9708, 0.8706], ["O", 0.6756, 0.3571, 0.6589], ["O", 0.1567, 0.8422, 0.6611], ["Tm", 0.0059, 0.8439, 0.9355], ["O", 0.4892, 0.5029, 0.6604], ["O", 0.3459, 0.346, 0.9021], ["O", 0.1861, 0.3261, 0.8166], ["Tm", 0.8723, 0.9908, 0.8761], ["Tm", 0.9871, 0.8562, 0.6874], ["Tm", 0.5291, 0.3348, 0.8779], ["O", 0.023, 0.0676, 0.7788], ["Tm", 0.671, 0.1748, 0.7483], ["Tm", 0.0256, 0.4141, 0.7494], ["Tm", 0.8381, 0.9711, 0.7478], ["O", 0.7307, 0.8557, 0.7871], ["O", 0.6151, 0.5105, 0.715], ["O", 0.3134, 0.8353, 0.9004], ["Tm", 0.1512, 0.663, 0.6834], ["O", 0.8635, 0.1872, 0.7609], ["O", 0.3462, 0.1674, 0.6599], ["O", 0.9258, 0.7161, 0.7749], ["O", 0.5881, 0.4845, 0.839], ["O", 0.7436, 0.0987, 0.827], ["Tm", 0.4463, 0.8015, 0.7431], ["O", 0.6735, 0.5465, 0.8942], ["O", 0.1641, 0.335, 0.9578], ["O", 0.5341, 0.8189, 0.8532], ["O", 0.6956, 0.3012, 0.8609], ["O", 0.3498, 0.1663, 0.9599], ["Tm", 0.1527, 0.6598, 0.9318], ["O", 0.3369, 0.3351, 0.7138], ["Tm", 0.0066, 0.1837, 0.6777], ["O", 0.8239, 0.1887, 0.6623], ["O", 0.041, 0.1891, 0.9015], ["O", 0.8738, 0.59, 0.8294], ["O", 0.143, 0.6333, 0.7692], ["O", 0.3264, 0.2089, 0.8467], ["O", 0.9995, 0.483, 0.9573], ["Tm", 0.1441, 0.0621, 0.8144], ["O", 0.4601, 0.6507, 0.7146], ["Tm", 0.7834, 0.3715, 0.8195], ["Tm", 0.4117, 0.3871, 0.8123], ["Tm", 0.612, 0.0834, 0.8655], ["O", 0.0842, 0.8736, 0.8439], ["O", 0.5059, 0.6773, 0.9073], ["O", 0.6517, 0.9636, 0.7252], ["Tm", 0.3289, 0.6869, 0.8721], ["O", 0.3601, 0.5227, 0.8481], ["O", 0.0148, 0.6946, 0.905], ["Tm", 0.3491, 0.5141, 0.933], ["Tm", 0.4276, 0.0848, 0.7963], ["O", 0.8164, 0.7951, 0.7197], ["O", 0.9945, 0.0101, 0.6578], ["Tm", 0.1347, 0.8108, 0.7474], ["O", 0.4625, 0.9718, 0.6571], ["O", 0.2974, 0.8204, 0.7167], ["O", 0.1747, 0.9904, 0.7201], ["Tm", 0.6718, 0.9802, 0.9392], ["Tm", 0.9493, 0.189, 0.8056], ["Tm", 0.1872, 0.1784, 0.7445], ["Tm", 0.447, 0.5056, 0.7466], ["O", 0.0801, 0.438, 0.7025], ["O", 0.5964, 0.525, 0.7782], ["O", 0.0028, 0.112, 0.7186], ["O", 0.6306, 0.2633, 0.7867], ["O", 0.3068, 0.6462, 0.6589], ["O", 0.6601, 0.8569, 0.6597], ["Tm", 0.992, 0.3138, 0.9315], ["Tm", 0.195, 0.1786, 0.9329], ["O", 0.5102, 0.9763, 0.7733], ["O", 0.6818, 0.8244, 0.9614], ["O", 0.8209, 0.6962, 0.6606], ["O", 0.8427, 0.6736, 0.9604], ["O", 0.7359, 0.049, 0.8965], ["O", 0.4305, 0.6743, 0.7815], ["Tm", 0.5833, 0.8887, 0.8091], ["O", 0.2171, 0.403, 0.7593], ["O", 0.2087, 0.9248, 0.7886], ["O", 0.0275, 0.0202, 0.96], ["O", 0.4715, 0.1256, 0.8953], ["Tm", 0.5751, 0.6457, 0.8656], ["O", 0.9867, 0.5268, 0.6554], ["Tm", 0.6507, 0.689, 0.686], ["O", 0.8205, 0.3941, 0.7315], ["Tm", 0.878, 0.6833, 0.8723], ["O", 0.1799, 0.8369, 0.9594], ["O", 0.0174, 0.109, 0.8436], ["O", 0.9923, 0.6763, 0.7126], ["Tm", 0.0788, 0.722, 0.8113], ["O", 0.7783, 0.788, 0.8479], ["Tm", 0.6357, 0.0128, 0.6808], ["Tm", 0.2271, 0.535, 0.8028], ["O", 0.1773, 0.5052, 0.904], ["O", 0.5045, 0.5048, 0.9598], ["Tm", 0.8009, 0.5855, 0.7389], ["O", 0.3294, 0.2086, 0.7833], ["O", 0.8321, 0.1614, 0.9591], ["O", 0.8496, 0.8304, 0.9055], ["O", 0.4296, 0.0018, 0.8373], ["Tm", 0.3019, 0.4826, 0.6845], ["Tm", 0.1966, 0.3046, 0.8658], ["Tm", 0.5056, 0.3347, 0.6857], ["O", 0.1767, 0.3273, 0.655], ["Tm", 0.3647, 0.0104, 0.9348], ["O", 0.5183, 0.0028, 0.9608], ["Tm", 0.3366, 0.008, 0.688], ["Tm", 0.8458, 0.3818, 0.6838], ["O", 0.2089, 0.6692, 0.8351], ["Tm", 0.756, 0.685, 0.8047], ["O", 0.9807, 0.3994, 0.8027], ["O", 0.548, 0.1552, 0.7073], ["O", 0.3185, 0.6585, 0.959], ["O", 0.1839, 0.0072, 0.9096]]}, "structure_after_r2scan": {"lattice_angstrom": [[9.567, 5.524, 0.0], [-9.567, 5.524, 0.0], [0.0, 0.0, 45.377]], "sites_fractional": [["Ga", 0.9962, 0.5045, 0.6157], ["Ga", 0.1629, 0.8372, 0.6191], ["Ga", 0.9978, 0.0019, 0.6173], ["Ga", 0.1681, 0.3339, 0.615], ["Ga", 0.3301, 0.6672, 0.6185], ["Ga", 0.3296, 0.1662, 0.6191], ["Ga", 0.4964, 0.5013, 0.6184], ["Ga", 0.6634, 0.8355, 0.6186], ["Ga", 0.4905, 0.9958, 0.6167], ["Ga", 0.6648, 0.3385, 0.6176], ["Ga", 0.8312, 0.6709, 0.6209], ["Ga", 0.8291, 0.1698, 0.6175], ["N", 0.1656, 0.6718, 0.6041], ["N", 0.3276, 0.0003, 0.6036], ["N", 0.1657, 0.1653, 0.6029], ["N", 0.3331, 0.5033, 0.6032], ["N", 0.4965, 0.8318, 0.6036], ["N", 0.496, 0.3345, 0.6044], ["N", 0.6641, 0.6687, 0.605], ["N", 0.8297, 0.0036, 0.6043], ["N", 0.6619, 0.1673, 0.6048], ["N", 0.8291, 0.5053, 0.6034], ["N", 0.9967, 0.8341, 0.6045], ["N", 0.9969, 0.3345, 0.6041], ["Ga", 0.1675, 0.6684, 0.5612], ["Ga", 0.3319, 0.9999, 0.561], ["Ga", 0.1671, 0.1657, 0.5607], ["Ga", 0.3344, 0.5013, 0.5607], ["Ga", 0.4996, 0.8325, 0.5611], ["Ga", 0.499, 0.3334, 0.5614], ["Ga", 0.6668, 0.6668, 0.5619], ["Ga", 0.8327, 0.0001, 0.5612], ["Ga", 0.6659, 0.1668, 0.5612], ["Ga", 0.8323, 0.5015, 0.561], ["Ga", 0.9994, 0.8326, 0.5616], ["Ga", 0.9994, 0.3333, 0.5608], ["N", 0.0, 0.5, 0.547], ["N", 0.1667, 0.8333, 0.547], ["N", 0.0, 0.0, 0.547], ["N", 0.1667, 0.3333, 0.547], ["N", 0.3333, 0.6667, 0.547], ["N", 0.3333, 0.1667, 0.547], ["N", 0.5, 0.5, 0.547], ["N", 0.6667, 0.8333, 0.547], ["N", 0.5, 0.0, 0.547], ["N", 0.6667, 0.3333, 0.547], ["N", 0.8333, 0.6667, 0.547], ["N", 0.8333, 0.1667, 0.547], ["Ga", 0.0, 0.5, 0.5039], ["Ga", 0.1667, 0.8333, 0.5039], ["Ga", 0.0, 0.0, 0.5039], ["Ga", 0.1667, 0.3333, 0.5039], ["Ga", 0.3333, 0.6667, 0.5039], ["Ga", 0.3333, 0.1667, 0.5039], ["Ga", 0.5, 0.5, 0.5039], ["Ga", 0.6667, 0.8333, 0.5039], ["Ga", 0.5, 0.0, 0.5039], ["Ga", 0.6667, 0.3333, 0.5039], ["Ga", 0.8333, 0.6667, 0.5039], ["Ga", 0.8333, 0.1667, 0.5039], ["N", 0.1667, 0.6667, 0.4897], ["N", 0.3333, 1.0, 0.4897], ["N", 0.1667, 0.1667, 0.4897], ["N", 0.3333, 0.5, 0.4897], ["N", 0.5, 0.8333, 0.4897], ["N", 0.5, 0.3333, 0.4897], ["N", 0.6667, 0.6667, 0.4897], ["N", 0.8333, 1.0, 0.4897], ["N", 0.6667, 0.1667, 0.4897], ["N", 0.8333, 0.5, 0.4897], ["N", 0.0, 0.8333, 0.4897], ["N", 1.0, 0.3333, 0.4897], ["Ga", 0.1667, 0.6667, 0.4466], ["Ga", 0.3333, 1.0, 0.4466], ["Ga", 0.1667, 0.1667, 0.4466], ["Ga", 0.3333, 0.5, 0.4466], ["Ga", 0.5, 0.8333, 0.4466], ["Ga", 0.5, 0.3333, 0.4466], ["Ga", 0.6667, 0.6667, 0.4466], ["Ga", 0.8333, 1.0, 0.4466], ["Ga", 0.6667, 0.1667, 0.4466], ["Ga", 0.8333, 0.5, 0.4466], ["Ga", 0.0, 0.8333, 0.4466], ["Ga", 1.0, 0.3333, 0.4466], ["N", 0.0, 0.5, 0.4325], ["N", 0.1667, 0.8333, 0.4325], ["N", 0.0, 0.0, 0.4325], ["N", 0.1667, 0.3333, 0.4325], ["N", 0.3333, 0.6667, 0.4325], ["N", 0.3333, 0.1667, 0.4325], ["N", 0.5, 0.5, 0.4325], ["N", 0.6667, 0.8333, 0.4325], ["N", 0.5, 0.0, 0.4325], ["N", 0.6667, 0.3333, 0.4325], ["N", 0.8333, 0.6667, 0.4325], ["N", 0.8333, 0.1667, 0.4325], ["Ga", 0.0, 0.5, 0.3894], ["Ga", 0.1667, 0.8333, 0.3894], ["Ga", 0.0, 0.0, 0.3894], ["Ga", 0.1667, 0.3333, 0.3894], ["Ga", 0.3333, 0.6667, 0.3894], ["Ga", 0.3333, 0.1667, 0.3894], ["Ga", 0.5, 0.5, 0.3894], ["Ga", 0.6667, 0.8333, 0.3894], ["Ga", 0.5, 0.0, 0.3894], ["Ga", 0.6667, 0.3333, 0.3894], ["Ga", 0.8333, 0.6667, 0.3894], ["Ga", 0.8333, 0.1667, 0.3894], ["N", 0.1667, 0.6667, 0.3753], ["N", 0.3333, 1.0, 0.3753], ["N", 0.1667, 0.1667, 0.3753], ["N", 0.3333, 0.5, 0.3753], ["N", 0.5, 0.8333, 0.3753], ["N", 0.5, 0.3333, 0.3753], ["N", 0.6667, 0.6667, 0.3753], ["N", 0.8333, 1.0, 0.3753], ["N", 0.6667, 0.1667, 0.3753], ["N", 0.8333, 0.5, 0.3753], ["N", 0.0, 0.8333, 0.3753], ["N", 1.0, 0.3333, 0.3753], ["H", 0.3333, 1.0, 0.3528], ["H", 0.1667, 0.1667, 0.3528], ["H", 0.3333, 0.5, 0.3528], ["H", 0.5, 0.8333, 0.3528], ["H", 0.6667, 0.6667, 0.3528], ["H", 0.6667, 0.1667, 0.3528], ["H", 0.8333, 0.5, 0.3528], ["H", 0.0, 0.8333, 0.3528], ["H", 1.0, 0.3333, 0.3528], ["Ga", 0.0023, 0.495, 0.9975], ["Ga", 0.1702, 0.8313, 0.0003], ["Ga", 0.0045, 0.0019, 0.9996], ["Ga", 0.1688, 0.3322, 0.9993], ["Ga", 0.3348, 0.6651, 0.999], ["Ga", 0.3368, 0.164, 1.0], ["Ga", 0.5029, 0.4992, 0.0002], ["Ga", 0.6707, 0.827, 0.0016], ["Ga", 0.5034, 0.996, 0.0014], ["Ga", 0.669, 0.3321, 0.0074], ["Ga", 0.8373, 0.6666, 0.0004], ["Ga", 0.8376, 0.1643, 0.9999], ["N", 0.1658, 0.6623, 0.0137], ["N", 0.3372, 0.9978, 0.0145], ["N", 0.1723, 0.1686, 0.0142], ["N", 0.3349, 0.498, 0.0138], ["N", 0.5027, 0.8293, 0.0145], ["N", 0.5019, 0.3318, 0.0147], ["N", 0.6697, 0.6614, 0.0154], ["N", 0.8364, 0.9986, 0.0145], ["N", 0.6707, 0.1654, 0.0146], ["N", 0.8382, 0.4984, 0.0138], ["N", 0.0045, 0.8341, 0.0142], ["N", 0.0023, 0.3311, 0.0138], ["Ga", 0.1666, 0.666, 0.0566], ["Ga", 0.3333, 0.9995, 0.0572], ["Ga", 0.167, 0.1672, 0.0569], ["Ga", 0.333, 0.4998, 0.0567], ["Ga", 0.4998, 0.8318, 0.0572], ["Ga", 0.4984, 0.3333, 0.058], ["Ga", 0.667, 0.666, 0.0576], ["Ga", 0.8342, 0.9998, 0.0571], ["Ga", 0.6674, 0.1649, 0.0581], ["Ga", 0.8364, 0.5021, 0.0576], ["Ga", 0.001, 0.8342, 0.0569], ["Ga", 0.0008, 0.3335, 0.0567], ["N", 0.0, 0.5, 0.0713], ["N", 0.1667, 0.8333, 0.0713], ["N", 0.0, 0.0, 0.0713], ["N", 0.1667, 0.3333, 0.0713], ["N", 0.3333, 0.6667, 0.0713], ["N", 0.3333, 0.1667, 0.0713], ["N", 0.5, 0.5, 0.0713], ["N", 0.6667, 0.8333, 0.0713], ["N", 0.5, 0.0, 0.0713], ["N", 0.6667, 0.3333, 0.0713], ["N", 0.8333, 0.6667, 0.0713], ["N", 0.8333, 0.1667, 0.0713], ["Ga", 0.0, 0.5, 0.1145], ["Ga", 0.1667, 0.8333, 0.1145], ["Ga", 0.0, 0.0, 0.1145], ["Ga", 0.1667, 0.3333, 0.1145], ["Ga", 0.3333, 0.6667, 0.1145], ["Ga", 0.3333, 0.1667, 0.1145], ["Ga", 0.5, 0.5, 0.1145], ["Ga", 0.6667, 0.8333, 0.1145], ["Ga", 0.5, 0.0, 0.1145], ["Ga", 0.6667, 0.3333, 0.1145], ["Ga", 0.8333, 0.6667, 0.1145], ["Ga", 0.8333, 0.1667, 0.1145], ["N", 0.1667, 0.6667, 0.1286], ["N", 0.3333, 1.0, 0.1286], ["N", 0.1667, 0.1667, 0.1286], ["N", 0.3333, 0.5, 0.1286], ["N", 0.5, 0.8333, 0.1286], ["N", 0.5, 0.3333, 0.1286], ["N", 0.6667, 0.6667, 0.1286], ["N", 0.8333, 1.0, 0.1286], ["N", 0.6667, 0.1667, 0.1286], ["N", 0.8333, 0.5, 0.1286], ["N", 0.0, 0.8333, 0.1286], ["N", 1.0, 0.3333, 0.1286], ["Ga", 0.1667, 0.6667, 0.1717], ["Ga", 0.3333, 1.0, 0.1717], ["Ga", 0.1667, 0.1667, 0.1717], ["Ga", 0.3333, 0.5, 0.1717], ["Ga", 0.5, 0.8333, 0.1717], ["Ga", 0.5, 0.3333, 0.1717], ["Ga", 0.6667, 0.6667, 0.1717], ["Ga", 0.8333, 1.0, 0.1717], ["Ga", 0.6667, 0.1667, 0.1717], ["Ga", 0.8333, 0.5, 0.1717], ["Ga", 0.0, 0.8333, 0.1717], ["Ga", 1.0, 0.3333, 0.1717], ["N", 0.0, 0.5, 0.1858], ["N", 0.1667, 0.8333, 0.1858], ["N", 0.0, 0.0, 0.1858], ["N", 0.1667, 0.3333, 0.1858], ["N", 0.3333, 0.6667, 0.1858], ["N", 0.3333, 0.1667, 0.1858], ["N", 0.5, 0.5, 0.1858], ["N", 0.6667, 0.8333, 0.1858], ["N", 0.5, 0.0, 0.1858], ["N", 0.6667, 0.3333, 0.1858], ["N", 0.8333, 0.6667, 0.1858], ["N", 0.8333, 0.1667, 0.1858], ["Ga", 0.0, 0.5, 0.2289], ["Ga", 0.1667, 0.8333, 0.2289], ["Ga", 0.0, 0.0, 0.2289], ["Ga", 0.1667, 0.3333, 0.2289], ["Ga", 0.3333, 0.6667, 0.2289], ["Ga", 0.3333, 0.1667, 0.2289], ["Ga", 0.5, 0.5, 0.2289], ["Ga", 0.6667, 0.8333, 0.2289], ["Ga", 0.5, 0.0, 0.2289], ["Ga", 0.6667, 0.3333, 0.2289], ["Ga", 0.8333, 0.6667, 0.2289], ["Ga", 0.8333, 0.1667, 0.2289], ["N", 0.1667, 0.6667, 0.2431], ["N", 0.3333, 1.0, 0.2431], ["N", 0.1667, 0.1667, 0.2431], ["N", 0.3333, 0.5, 0.2431], ["N", 0.5, 0.8333, 0.2431], ["N", 0.5, 0.3333, 0.2431], ["N", 0.6667, 0.6667, 0.2431], ["N", 0.8333, 1.0, 0.2431], ["N", 0.6667, 0.1667, 0.2431], ["N", 0.8333, 0.5, 0.2431], ["N", 0.0, 0.8333, 0.2431], ["N", 1.0, 0.3333, 0.2431], ["H", 0.3333, 1.0, 0.2655], ["H", 0.1667, 0.1667, 0.2655], ["H", 0.3333, 0.5, 0.2655], ["H", 0.5, 0.8333, 0.2655], ["H", 0.6667, 0.6667, 0.2655], ["H", 0.6667, 0.1667, 0.2655], ["H", 0.8333, 0.5, 0.2655], ["H", 0.0, 0.8333, 0.2655], ["H", 1.0, 0.3333, 0.2655], ["Tm", 0.6781, 0.6504, 0.9339], ["Tm", 0.2715, 0.9578, 0.8709], ["O", 0.6747, 0.3549, 0.6579], ["O", 0.1569, 0.842, 0.6611], ["Tm", 0.008, 0.8407, 0.9354], ["O", 0.4905, 0.499, 0.66], ["O", 0.3504, 0.3398, 0.9016], ["O", 0.1896, 0.3133, 0.8158], ["Tm", 0.869, 0.9831, 0.8747], ["Tm", 0.9924, 0.8716, 0.6894], ["Tm", 0.5321, 0.3259, 0.8776], ["O", 0.0246, 0.0587, 0.7781], ["Tm", 0.673, 0.1635, 0.7481], ["Tm", 0.0293, 0.4112, 0.7492], ["Tm", 0.8354, 0.9584, 0.7477], ["O", 0.7348, 0.8453, 0.7872], ["O", 0.6151, 0.5002, 0.7141], ["O", 0.3183, 0.8283, 0.9011], ["Tm", 0.1454, 0.6611, 0.6823], ["O", 0.8705, 0.1799, 0.7588], ["O", 0.3457, 0.1585, 0.6593], ["O", 0.9328, 0.7039, 0.7749], ["O", 0.5933, 0.476, 0.838], ["O", 0.7514, 0.0875, 0.8276], ["Tm", 0.4391, 0.7847, 0.7441], ["O", 0.6775, 0.5382, 0.8941], ["O", 0.1638, 0.3292, 0.9576], ["O", 0.5443, 0.8154, 0.8547], ["O", 0.6961, 0.2908, 0.8599], ["O", 0.3529, 0.1625, 0.9601], ["Tm", 0.1545, 0.6536, 0.9318], ["O", 0.3336, 0.3264, 0.7126], ["Tm", 0.0126, 0.19, 0.6796], ["O", 0.8235, 0.1821, 0.6624], ["O", 0.0463, 0.1839, 0.901], ["O", 0.8792, 0.582, 0.8296], ["O", 0.1646, 0.6338, 0.7681], ["O", 0.3331, 0.1989, 0.8456], ["O", 0.9997, 0.4755, 0.9571], ["Tm", 0.1455, 0.0519, 0.8138], ["O", 0.4629, 0.642, 0.7149], ["Tm", 0.7859, 0.3643, 0.819], ["Tm", 0.416, 0.3756, 0.8116], ["Tm", 0.6151, 0.0745, 0.8659], ["O", 0.0856, 0.8624, 0.8438], ["O", 0.5097, 0.6691, 0.9074], ["O", 0.6494, 0.9528, 0.7259], ["Tm", 0.3344, 0.6801, 0.8722], ["O", 0.3634, 0.5143, 0.8476], ["O", 0.0211, 0.6941, 0.9049], ["Tm", 0.3502, 0.5077, 0.933], ["Tm", 0.4292, 0.0722, 0.7971], ["O", 0.8137, 0.7817, 0.7203], ["O", 0.9949, 0.0149, 0.6572], ["Tm", 0.1385, 0.803, 0.7472], ["O", 0.4651, 0.9661, 0.6564], ["O", 0.3005, 0.812, 0.7155], ["O", 0.186, 0.9859, 0.7206], ["Tm", 0.6731, 0.9718, 0.939], ["Tm", 0.9556, 0.183, 0.8046], ["Tm", 0.1885, 0.1692, 0.7441], ["Tm", 0.4509, 0.4946, 0.7464], ["O", 0.0763, 0.4174, 0.7016], ["O", 0.612, 0.5156, 0.7761], ["O", 0.0013, 0.0721, 0.7158], ["O", 0.6325, 0.2483, 0.787], ["O", 0.3033, 0.6411, 0.6585], ["O", 0.6582, 0.848, 0.6593], ["Tm", 0.989, 0.304, 0.9303], ["Tm", 0.1983, 0.1742, 0.9325], ["O", 0.512, 0.9623, 0.7743], ["O", 0.684, 0.817, 0.9617], ["O", 0.8288, 0.7021, 0.6607], ["O", 0.8459, 0.669, 0.9606], ["O", 0.749, 0.0575, 0.8975], ["O", 0.4371, 0.6521, 0.7813], ["Tm", 0.5909, 0.8804, 0.8099], ["O", 0.2146, 0.3898, 0.7584], ["O", 0.2111, 0.9149, 0.7889], ["O", 0.0306, 0.0169, 0.96], ["O", 0.4756, 0.1181, 0.8952], ["Tm", 0.5782, 0.6354, 0.8654], ["O", 0.9821, 0.5154, 0.6554], ["Tm", 0.6538, 0.6827, 0.686], ["O", 0.8225, 0.3861, 0.7321], ["Tm", 0.8835, 0.678, 0.8719], ["O", 0.1824, 0.8326, 0.9594], ["O", 0.0212, 0.1, 0.8432], ["O", 0.9944, 0.6714, 0.7128], ["Tm", 0.0845, 0.7124, 0.8113], ["O", 0.7807, 0.7788, 0.8473], ["Tm", 0.6353, 0.0035, 0.6812], ["Tm", 0.2339, 0.5246, 0.8028], ["O", 0.1803, 0.5003, 0.9041], ["O", 0.5061, 0.4998, 0.9602], ["Tm", 0.7991, 0.5758, 0.7392], ["O", 0.3322, 0.1987, 0.7818], ["O", 0.8329, 0.1556, 0.9593], ["O", 0.8494, 0.8245, 0.9052], ["O", 0.4312, 0.9864, 0.838], ["Tm", 0.3023, 0.4808, 0.6846], ["Tm", 0.201, 0.2959, 0.8653], ["Tm", 0.5029, 0.3294, 0.6846], ["O", 0.1821, 0.3229, 0.6545], ["Tm", 0.3692, 0.0066, 0.935], ["O", 0.5234, 0.0006, 0.9612], ["Tm", 0.3414, 0.0018, 0.688], ["Tm", 0.8382, 0.3723, 0.684], ["O", 0.2162, 0.6604, 0.8348], ["Tm", 0.7613, 0.6746, 0.8044], ["O", 0.9859, 0.3948, 0.8012], ["O", 0.5581, 0.1506, 0.7059], ["O", 0.3213, 0.6539, 0.9591], ["O", 0.189, 0.0023, 0.9098]]}, "definitions": "The barrier for holes is the channel's valence edge less the insulator's, and that for electrons is the insulator's conduction edge less the channel's. By our own rule, the glass's valence edge passes over one filled level for every 20 anions, which in oxides usually puts it 0.2 to 0.7 eV under the highest, and with nitrogen can put it further. Its conduction edge passes over up to as many empty levels that are spread over fewer than ten atoms.", "run_times": ["r²SCAN and HSE06 on the channel's crystal in our DFT code (4 atoms): 11 s on 16 vCPUs (Intel Xeon).", "melt, quench and vibrations of the glass with PET-MAD, 6 runs (100 atoms): 1,040 to 2,305 s each on 4 vCPUs (AMD EPYC, Intel Xeon).", "r²SCAN relaxation of the glass in our DFT code, 6 runs (100 atoms): 101 to 878 s each on 16 vCPUs (AMD EPYC, Intel Xeon).", "levels of the glass in our DFT code, once with HSE06 and twice with dielectric-dependent PBE0, 6 runs (100 atoms): 205 to 472 s each on 16 vCPUs (AMD EPYC, Intel Xeon).", "melt and quench of the insulator on the channel with PET-MAD, 10 runs (282 atoms): 677 to 1,463 s each on 16 vCPUs (AMD EPYC, Intel Xeon).", "r²SCAN relaxation of the stack in our DFT code, 10 runs (372 atoms): 335 to 984 s each on 16 vCPUs (AMD EPYC, Intel Xeon)."]}